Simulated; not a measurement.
{"formula": "NiCuGa", "space_group": "Cm", "property": "relaxed structure and formation energy", "method": {"name": "r²SCAN", "program": "dft", "known_error": "On alloys and other crystals with few anions or none in our tests, it missed measured formation enthalpies by 0.05 eV per atom and volumes by 1.5% on average. Its competing phases and elements may have used any of our builds. Put on one zero, their energies agreed within 0.13 meV per atom in nine of ten, but about one magnetic run in fifty ended in another state."}, "notes": ["The hull is built from a list of measured and predicted phases of these elements, in the same method. Most of those were relaxed by a learned potential and then loosely by DFT, which in a few left the potential's cell as it was.", "In our tests the cohesive energies of 22 transition metals missed by 0.4 eV per atom on average, and a compound carries its elements' errors in proportion.", "The states at the Fermi level are averaged over about 0.1 eV.", "A label such as Ni1 counts that element's sites, in the structure's order.", "The formation energy is relative to ferromagnetic fcc Ni, fcc Cu and α-Ga.", "Our list of phases has no other structure of this formula, so none was compared."], "values": {"formation_energy_eV_per_atom": -0.225, "energy_above_hull_meV_per_atom": 43, "cohesive_energy_eV_per_atom": 4.02, "band_gap_eV": 0.0, "states_at_fermi_level_per_eV_per_atom": 0.41, "unenhanced_sommerfeld_coefficient_mJ_per_K2_per_mol_of_atoms": 0.98, "density_g_per_cm3": 8.98, "volume_Å3_per_atom": 11.83, "magnetic_order": "none", "dimensions_of_bonding": 3, "is_polar": true, "nearest_neighbours_Å": {"Ni–Ga": 2.41, "Cu–Ga": 2.44, "Cu–Cu": 2.47}, "neighbours": {"Ni1": "5 Ga at 2.41 to 2.54 Å, 5 Cu (1 at 2.50, 2 at 2.54 and 2 at 2.83 Å) and 2 Ni at 2.73 Å", "Ni2": "6 Ga at 2.48 to 2.58 Å, 4 Cu (1 at 2.50, 1 at 2.53 and 2 at 2.74 Å) and 2 Ni at 2.73 Å", "Cu1": "3 Cu (1 at 2.47 and 2 at 2.52 Å), 5 Ni (2 at 2.50, 1 at 2.53 and 2 at 2.54 Å) and 4 Ga (2 at 2.69 and 2 at 2.71 Å)", "Cu2": "5 Ga at 2.44 to 2.57 Å, 3 Cu (1 at 2.47 and 2 at 2.52 Å) and 4 Ni (2 at 2.74 and 2 at 2.83 Å)", "Ga1": "6 Ni at 2.41 to 2.58 Å, 4 Cu (1 at 2.47, 1 at 2.57 and 2 at 2.71 Å) and 2 Ga at 2.90 Å", "Ga2": "5 Cu (1 at 2.44, 2 at 2.45 and 2 at 2.69 Å), 5 Ni at 2.49 to 2.54 Å and 2 Ga at 2.90 Å"}, "lowest_mixture_of_other_formulas": [{"formula": "NiGa", "space_group": "P6/mmm", "share_of_atoms": 0.667, "formation_energy_eV_per_atom": -0.402, "structure_is_by_analogy": true}, {"formula": "Cu", "share_of_atoms": 0.333}], "energy_above_that_mixture_meV_per_atom": 43}, "structure": {"cell": {"a": 7.306, "b": 3.886, "c": 5.031, "beta": 96.17}, "sites": [["Ni", "2a", 0, 0, 0], ["Ni", "2a", 0.3229, 0, 0.6906], ["Cu", "2a", 0.3306, 0, 0.1888], ["Cu", "2a", 0.6592, 0, 0.3628], ["Ga", "2a", 0.6664, 0, 0.8739], ["Ga", "2a", 0.9891, 0, 0.5028]], "relaxed_in": "r²SCAN", "before_relaxation": {"source": "a calculated one from the Alexandria database", "space_group": "Cm", "cell": {"a": 7.365, "b": 3.952, "c": 5.098, "beta": 95.52}, "sites": [["Ni", "2a", 0, 0, 0], ["Ni", "2a", 0.3211, 0, 0.6926], ["Cu", "2a", 0.3305, 0, 0.1908], ["Cu", "2a", 0.6587, 0, 0.3679], ["Ga", "2a", 0.6659, 0, 0.8785], ["Ga", "2a", 0.9884, 0, 0.5038]]}}, "notes_on_the_results": {"notes": ["DFT reaches this structure both by itself and after a learned potential has taken the relaxation's first steps. No distortion of lower symmetry was looked for, except any that an order of spins or orbitals brings, so the crystal may be unstable against one.", "The NiGa in the mixture lies 41 meV per atom below a measured form, which is in space group Pm-3m (COD 1523760).", "The relaxed crystal is itself among the listed phases, one from Alexandria.", "No lower state came from starting with parallel or opposed spins."]}, "run_times": {"relaxation_and_ground_state": ["The learned potential PET-OMat, first guess at the structure, which DFT may not use (6 atoms): 10 s on 4 vCPUs (AMD EPYC).", "r²SCAN single point, 10 runs (6 atoms): from 11 s (120 k-points, spin-polarised) to 37 s (1,352 k-points) on 4 vCPUs, summing to 3.3 min.", "r²SCAN single point, 4 runs (12 atoms, spin-polarised, light settings): from 16 s (243 k-points) to 18 s (240 k-points) on 16 vCPUs (AMD EPYC), summing to 70 s.", "r²SCAN relaxation, 2 runs (6 atoms): 12 s (576 k-points, 4 steps) and 20 s (480 k-points, 8 steps) on 16 vCPUs (AMD EPYC).", "r²SCAN relaxation (6 atoms, 240 k-points, 4 steps): 16 s on 4 vCPUs (AMD EPYC).", "r²SCAN single point with band energies (6 atoms, 640 k-points, bands at 880 k-points): 24 s on 16 vCPUs (AMD EPYC).", "Together these used 49 vCPU-minutes."]}}